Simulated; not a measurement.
{"formula": "RbSn3As3", "space_group": "Pnma", "property": "effective masses", "method": {"name": "r²SCAN+rVV10 without spin–orbit coupling or phonons, as the bare bands' conductivity masses, averaged over each edge's carriers at 300 K", "program": "The DFT code and BoltzTraP2 26.3.1", "known_error": "In our tests against HSE06 with spin–orbit coupling, r²SCAN's mean masses were 8% off for the electrons of 12 semiconductors and 13% off for the holes of nine, which were mostly too light."}, "notes": ["A carrier's mass is the harmonic mean over directions.", "The distance to the next band is the least at one k-point, among the states within 0.1 eV of the edge.", "Coordinates of k are in the reciprocal axes of the conventional cell."], "caution": "The crystal's structure or ground state is in some doubt; see the notes after the results.", "structure": {"cell": {"a": 10.403, "b": 4.109, "c": 19.617}, "sites": [["Rb", "4c", 0.2132, 0.25, 0.0407], ["Sn", "4c", 0.0197, 0.25, 0.6237], ["Sn", "4c", 0.3214, 0.25, 0.3485], ["Sn", "4c", 0.397, 0.25, 0.7411], ["As", "4c", 0.0254, 0.25, 0.877], ["As", "4c", 0.1222, 0.25, 0.4283], ["As", "4c", 0.2641, 0.25, 0.2184]], "relaxed_in": "r²SCAN+rVV10", "starting_structure": "a calculated one from the Materials Project"}, "values": {"electron_mass_mₑ": 0.31, "electron_masses_by_direction_mₑ": {"along b": 0.16, "along a": 0.45, "along c": 0.84}, "electron_density_of_states_mass_mₑ": 0.62, "effective_density_of_conduction_states_at_300_K_per_cm3": 1.2e+19, "conduction_bottom_at": "near k = (0.38, 0, 0.01)", "distance_to_the_next_conduction_band_eV": 0.0, "hole_mass_mₑ": 0.55, "hole_masses_by_direction_mₑ": {"along c": 0.34, "along b": 0.54, "along a": 1.4}, "hole_density_of_states_mass_mₑ": 0.95, "effective_density_of_valence_states_at_300_K_per_cm3": 2.3e+19, "valence_top_at": "near k = (0, 0.09, 0)", "distance_to_the_next_valence_band_eV": 0.17}, "ground_state": {"method": "r²SCAN+rVV10", "program": "dft", "energy_above_hull_meV_per_atom": 0, "magnetic_order": "none"}, "notes_on_the_results": {"notes": ["The remaining notes are on the crystal's structure and ground state.", "At its size, the gap in r²SCAN+rVV10 is typically 20 to 40% too narrow, by our tests, and can be under half the real one."]}, "run_times": {"this_property": ["r²SCAN+rVV10 single point with band energies, 7 runs (28 atoms, 36 k-points): from 9 s (bands at 2 k-points) to 2.4 min (bands at 320 k-points) on 16 vCPUs, summing to 8.0 min.", "BoltzTraP2, band interpolation and Boltzmann transport (28 atoms, 10 bands, 609 irreducible k-points): 13 s on 4 vCPUs (AMD EPYC).", "Together these used 2.2 vCPU-hours."]}}